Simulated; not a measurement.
{"formula": "MgSn4Te5", "space_group": "R-3m", "property": "lattice thermal conductivity", "of": {"temperature_K": 300}, "method": {"name": "the phonons' Boltzmann equation with three-phonon, four-phonon and isotope scattering but none by electrons, and wave-like tunnelling between branches, on forces from r²SCAN+rVV10", "program": "The DFT code, phono3py 4.13 and FourPhonon 1.3, with our own scripts for the force constants", "known_error": "In our test of r²SCAN near 300 K on 7 crystals with such strongly damped phonons, it was typically a factor of 1.4 from the measured value, and mostly too low. None of those was a metal or a magnet, or held hydrogen."}, "notes": ["The crystal is taken as perfectly ordered, and any mixing of its elements on one kind of site, as in a solid solution, would usually lower the conductivity, and greatly if their masses differ widely.", "The conductivity is a mean over directions, for the perfect lattice as it is at 0 K, whether or not that survives to this temperature.", "The force constants were fitted to the forces in 96 randomly displaced supercells, without the long-range forces of Born charges, which need a gap.", "The strongest bonds set the cubic forces' share, which says little of a loosely held atom.", "The carriers' medians are weighted by the heat that each mode carries, and that of the free path needn't be the product of the other two. These medians follow whichever modes still carry the heat, so more scattering can raise them.", "Branches are counted from the lowest at each wavevector.", "The phonons' mesh has 867 wavevectors, and a listed mode's share of the heat is that of all its equivalent wavevectors together. The modes nearest Γ also stand for the longer waves that the mesh misses, so their shares, and those of the lowest frequencies, depend on the mesh. The four-phonon rates are sampled at random, so the lifetime and share of a mode that is scattered mostly that way can be far off.", "Tunnelling between branches is in the conductivity, and is left out of the shares of the heat and of the medians.", "An element's sites are numbered in the order in which the structure lists them.", "The heat capacity and the diffusivity too are the vibrations' alone.", "The supercells' electrons are smeared by 0.2 eV, which weakens any anomaly that comes from the Fermi surface.", "Wavevectors q are in the reciprocal axes of the conventional cell.", "The values leave out spin–orbit coupling."], "caution": "Some of these results are doubtful; see the notes after them.", "values": {"conductivity_W_per_m_K": 0.97, "conductivity_by_axis_W_per_m_K": {"a": 1.0, "b": 1.0, "c": 0.92}, "isotopically_pure_conductivity_W_per_m_K": 0.98, "conductivity_in_100_nm_grains_W_per_m_K": 0.91, "conductivity_by_axis_within_one_100_nm_grain_W_per_m_K": {"a": 0.94, "b": 0.94, "c": 0.86}, "frequency_below_which_heat_is_carried_in_100_nm_grains_cm-1": {"50%": 46, "90%": 96}, "percent_of_heat_by_the_lowest_three_branches_in_100_nm_grains": 43, "lattice_thermal_diffusivity_mm2_per_s": 0.73, "isochoric_heat_capacity_MJ_per_m3_K": 1.33, "heat_carriers": {"median_free_path_nm": 4.1, "median_speed_km_per_s": 1.4, "median_lifetime_ps": 3.1, "percent_of_heat_capacity_that_carries_half_the_heat": 4.2}, "frequency_below_which_heat_is_carried_cm-1": {"50%": 43, "90%": 94}, "percent_of_heat_by_frequency_cm-1": {"0 to 20": 19, "20 to 40": 26, "40 to 60": 26, "60 to 80": 12, "80 to 100": 9, "100 to 120": 5, "over 120": 3}, "percent_of_heat_by_branch": {"1": 17, "2": 16, "3": 13, "4": 7, "5": 8, "6": 6, "7 to 30": 33}, "modes_that_carry_the_most_heat": [{"branch": 2, "at": "q = (1/17, 0, 0)", "equivalent_wavevectors": 6, "frequency_cm-1": 12, "speed_km_per_s": 2.7, "lifetime_ps": 19, "percent_of_heat": 3.3}, {"branch": 3, "at": "q = (1/17, 0, 0)", "equivalent_wavevectors": 6, "frequency_cm-1": 18, "speed_km_per_s": 3.8, "lifetime_ps": 7.6, "percent_of_heat": 2.6}, {"branch": 1, "at": "q = (1/17, 0, 0)", "equivalent_wavevectors": 6, "frequency_cm-1": 11, "speed_km_per_s": 2.3, "lifetime_ps": 18, "percent_of_heat": 2.2}, {"branch": 1, "at": "q = (0, 1/17, 1)", "equivalent_wavevectors": 6, "frequency_cm-1": 12, "speed_km_per_s": 1.6, "lifetime_ps": 31, "percent_of_heat": 2.1}, {"branch": 1, "at": "q = (1/17, 0, 1)", "equivalent_wavevectors": 6, "frequency_cm-1": 13, "speed_km_per_s": 1.8, "lifetime_ps": 20, "percent_of_heat": 1.6}, {"branch": 2, "at": "q = (1/17, 0, 1)", "equivalent_wavevectors": 6, "frequency_cm-1": 13, "speed_km_per_s": 1.7, "lifetime_ps": 20, "percent_of_heat": 1.4}, {"branch": 2, "at": "q = (1/17, 1/17, 1)", "equivalent_wavevectors": 12, "frequency_cm-1": 20, "speed_km_per_s": 2.2, "lifetime_ps": 7.2, "percent_of_heat": 1.3}, {"branch": 1, "at": "q = (1/17, 1/17, 1)", "equivalent_wavevectors": 12, "frequency_cm-1": 18, "speed_km_per_s": 2.0, "lifetime_ps": 8.3, "percent_of_heat": 1.2}], "heat_capacity_weighted_anharmonic_linewidth_percent_of_frequency": 5.8, "cubic_forces_at_classical_thermal_displacements_percent_of_harmonic": 26, "four_phonon_percent_of_heat_carrying_phonons_scattering": 18, "tunnelling_percent_of_conductivity": 35}, "structure": {"cell": {"a": 4.434, "c": 54.104}, "sites": [["Mg", "3a", 0, 0, 0], ["Sn", "6c", 0, 0, 0.2007], ["Sn", "6c", 0, 0, 0.3981], ["Te", "3b", 0, 0, 0.5], ["Te", "6c", 0, 0, 0.0985], ["Te", "6c", 0, 0, 0.3037]], "relaxed_in": "r²SCAN+rVV10", "starting_structure": "a calculated one from the Alexandria database"}, "ground_state": {"method": "r²SCAN+rVV10", "program": "dft", "energy_above_hull_meV_per_atom": 26, "magnetic_order": "none"}, "notes_on_the_results": {"notes": ["These force constants put the top of the spectrum at 202 cm⁻¹, where frozen waves give 222, so the fit is doubtful.", "In r²SCAN+rVV10 the crystal has no gap, or one of under 0.1 eV. Heat that electrons carry, which is most of a good metal's, is left out, and so is their scattering of phonons. In our test, InAs, InSb and black phosphorus, whose calculated gaps are under 0.1 eV, came within 13% of their measured conductivities. Cu, TiC and θ-TaN came within 15% of the lattice's part in published calculations that have that scattering, but W was 4 times as high. Al was about 2 to 3.5 times as high as published even without it. TiN, HfN, TaC and NbC, which were checked for their high values, were 4 to 9 times as high as published lattice parts.", "The conductivity would be 18% higher without four-phonon scattering, and 1% lower in the relaxation-time approximation.", "Our own correction for the longest sound waves, which phono3py's mesh samples poorly, gives 5% of the conductivity.", "The grains' walls are taken to scatter every phonon. The conductivity in grains includes 0.34 W/(m K) of tunnelling, which was calculated again with the walls' scattering added to the modes' widths. The values by axis within one grain include tunnelling.", "Tunnelling isn't calculated again for the mean values without four-phonon scattering and with one isotope of each element, but is held at 0.34 W/(m K).", "By the fitted force constants, the lowest optical mode at Γ is 36 cm⁻¹, moving the atoms mostly perpendicular to c, with 53% of its kinetic energy on Sn (50% on Sn1) and 46% on Te (43% on Te3); and the lowest mode of the waves that double the cell, at q = (0, 0, 3/2), is 20 cm⁻¹, moving the atoms mostly perpendicular to c, with 66% of its kinetic energy on Sn (48% on Sn1 and 18% on Sn2) and 34% on Te (17% on Te2 and 13% on Te1). Under 40 cm⁻¹ the fit can be off by tens of cm⁻¹, and can hide a weak instability. A mode can be low because its atoms are heavy, so these shares needn't show which atom is held most loosely.", "At 300 K its phonons are strongly damped. Heat then also shifts their frequencies, which is left out, and can change the value by a third or more.", "A separate calculation of its harmonic spectrum, by frozen waves, found no imaginary mode at its own wavevectors.", "The remaining notes are on the crystal's structure and ground state.", "The ground state's bands, in r²SCAN+rVV10, touch or overlap only slightly, and that functional can close a real gap."]}, "run_times": {"this_property": ["Drawing of randomly displaced supercells: 1 s on 4 vCPUs (AMD EPYC).", "r²SCAN+rVV10 single point, 100 runs: from 17 s (30 atoms, 32 k-points) to 97 s (50 atoms, 24 k-points) on 16 vCPUs, summing to 64 min.", "phono3py and FourPhonon, phonon Boltzmann transport with three-phonon scattering and randomly sampled four-phonon processes, after a fit of force constants to given forces (10 atoms, 867 three-phonon q-points): 4.2 min on 16 vCPUs (AMD EPYC).", "Together these used 18 vCPU-hours."]}}